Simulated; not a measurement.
{"formula": "Li2O", "space_group": "Pnma", "property": "electronic permittivity and Born charges", "method": {"name": "HSE06 perturbation theory, with the ions held, on the structure from r²SCAN", "program": "dft", "known_error": "In our tests of HSE06 on 19 crystals without moments, the electronic permittivity was typically 2% from the measured one, and at worst 35% too low."}, "notes": ["The indices and the reflectance, at normal incidence, hold well below the gap and above the vibrations, and the polarisability is by Clausius and Mossotti's relation. A single permittivity is a mean over directions, and the single index and the reflectance follow from the mean electronic permittivity. The principal indices are listed lowest first, and the birefringence is their spread.", "Tensors have x along a and y in the plane of a and b, and a Born tensor is that of the atom at its site's listed position, with a row for each direction of the field. An element's sites are numbered in the structure's order.", "The structure's stability wasn't tested in HSE06.", "The remaining notes are on the crystal's structure and ground state.", "The gap in r²SCAN is typically 20 to 30% too narrow, by our tests."], "structure": {"cell": {"a": 5.054, "b": 3.09, "c": 5.814}, "sites": [["Li", "4c", 0.0108, 0.25, 0.1589], ["Li", "4c", 0.141, 0.25, 0.58], ["O", "4c", 0.254, 0.25, 0.9006]], "relaxed_in": "r²SCAN", "starting_structure": "a calculated one from the Materials Cloud three-dimensional crystals database, as copied in the data set Massive Atomic Diversity"}, "values": {"electronic_permittivity": 2.84, "refractive_index": 1.69, "principal_refractive_indices": [1.681, 1.684, 1.69], "birefringence": 0.009, "reflectance_below_the_gap": 0.065, "electronic_polarisability_Å3_per_formula_unit": 2.06, "electronic_permittivity_tensor": [[2.83, 0, 0], [0, 2.83, 0], [0, 0, 2.86]], "born_charges_e": [{"site": "Li1", "mean": 1.03, "tensor": [[1.02, 0, 0.03], [0, 1.04, 0], [0.02, 0, 1.02]]}, {"site": "Li2", "mean": 0.9, "tensor": [[0.92, 0, 0], [0, 0.88, 0], [0, 0, 0.89]]}, {"site": "O", "mean": -1.93, "tensor": [[-1.94, 0, 0.02], [0, -1.92, 0], [-0.05, 0, -1.91]]}]}, "measured": ["Measured on Li2O (Fm-3m): electronic permittivity 2.68 (infrared reflectivity).", "Measured on Li2O (antifluorite (C1), Fm-3m): refractive index 1.644 (at 589 nm).", "Measured on Li2O (Fm-3m): refractive index 1.644 (at 589 nm, handbook value).", "Measured on Li2O (Fm-3m): refractive index 1.644 (at 589.3 nm, 293 K)."], "ground_state": {"method": "r²SCAN", "program": "dft", "energy_above_hull_meV_per_atom": 89, "magnetic_order": "none"}, "notes_on_the_results": {"notes": ["The remaining notes are on the crystal's structure and ground state.", "The crystal lies 89 meV per atom above another structure of this formula, a measured one (COD 4121514) in space group Fm-3m."]}, "run_times": {"this_property": ["HSE06 single point (12 atoms, 45 k-points): 16 s on 16 vCPUs (Intel Xeon).", "HSE06 DFPT permittivity and Born charges with their ground state (12 atoms, 45 k-points, 96-point k-mesh for the field's response in a reduced basis, 24-point k-mesh for the exact exchange in that response): 6.2 min on 16 vCPUs (AMD EPYC).", "Together these used 1.7 vCPU-hours."]}}